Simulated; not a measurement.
{"formula": "Ba2CrUO6", "space_group": "Fm-3m", "property": "magnetic ground state among collinear orders", "method": {"name": "r²SCAN+U (U = 1 eV on Cr and 1 eV on uranium)", "program": "dft", "known_error": "On oxides and halides with a U in our tests, it told rightly whether a magnet has a net moment or is an antiferromagnet in 158 of 184, missed measured ordered moments by 0.3 μB on average, and gave an order to 10 of 11 that really have none."}, "notes": ["The moments are spins alone, and a site's is that within a sphere whose radius is about 0.4 of its atom's shortest bond.", "The values with spin–orbit coupling rest on a further run, with no atom moved and the spins started along c. All the others leave it out. A small change in an actinide's spin doesn't show that the coupling matters little.", "The moments on uranium are the spins alone, without the orbital moment, which opposes the spin and is usually as large or larger. The real moments on uranium, and their order, may be quite different, or they may vanish.", "In our tests on oxides, the gap in r²SCAN with a U missed measured ones by 0.5 eV on average, and was about as often too wide as too narrow.", "With spin–orbit coupling a gap in r²SCAN+U is usually too narrow, so it needn't be nearer the real one than the gap without."], "caution": "Some of these results are doubtful; see the notes after them.", "values": {"magnetic_order": "antiferromagnetic", "kind_of_order_is_decided_in_this_method": true, "net_moment_μB_per_formula_unit": 0.0, "site_moments_μB": {"Cr": [2.44, -2.44], "U": [0.87, -0.87]}, "with_spin_orbit": {"sizes_of_spin_moments_μB": {"Cr": 2.44, "U": 0.82}}, "without_it_on_the_same_k_points": {"sizes_of_spin_moments_μB": {"Cr": 2.44, "U": 0.87}}, "list_of_orders": [{"order": "the ground state's order (spins opposed in 2/3 of the Cr–U pairs at 4.16 Å)", "energy_meV_per_magnetic_atom": -7.9}, {"order": "spins opposed in all of the Cr–U pairs at 4.16 Å", "energy_meV_per_magnetic_atom": -7.1}, {"order": "spins opposed in half of the Cr–U pairs at 4.16 Å", "energy_meV_per_magnetic_atom": -6.5}, {"order": "spins opposed in 1/3 of the Cr–U pairs at 4.16 Å", "energy_meV_per_magnetic_atom": -5.5}, {"order": "parallel spins", "energy_meV_per_magnetic_atom": 0}]}, "structure": {"cell": {"a": 8.325}, "sites": [["Ba", "8c", 0.25, 0.25, 0.25], ["Cr", "4a", 0, 0, 0], ["U", "4b", 0.5, 0.5, 0.5], ["O", "24e", 0.2421, 0, 0]], "relaxed_in": "r²SCAN+U (U = 1 eV on Cr and 1 eV on uranium)", "starting_structure": "a calculated one from the Materials Project"}, "ground_state": {"method": "r²SCAN+U", "program": "dft", "energy_above_hull_meV_per_atom": 0}, "notes_on_the_results": {"notes": ["By their coarse meshes of k-points, the list's energies can be several meV off.", "One compound that might be among its lowest competing phases, Ba₁₇U₁₁O₄₂ (from the Materials Project, space group P-1, with 70 atoms in its primitive cell), went uncalculated, so the energy above the hull may be too low.", "The lowest calculated mixture of competing phases rests on the fitted energy of Cr, with which that metal's compounds are usually off by 0.1 eV for each of its atoms, and seldom by over 0.3. Alloys and other metal-rich compounds of Cr are left out in r²SCAN+U, and one of them might lower the mixture.", "Spins are opposed in 2/3 of the Cr–U pairs at 4.16 Å and in 2/3 of the Cr–Cr pairs at 5.89 Å. The spins form alternating (110) layers, 2.9 Å apart. The pairs that O bridges at over 140° are Cr–O–U at 4.16 Å (180°), 2/3 opposed.", "This is the lowest state found from seven collinear starts. The list's distances and energies, per Cr or U atom, are from rougher runs with fewer k-points, on the structure relaxed from parallel spins. With the full k-points, and relaxed only where that promised a gain, this state lies 8.2 meV per Cr or U atom below parallel spins. Relaxing this order promised next to no gain, so its structure is the one to which the parallel start relaxed. Started afresh on this state's own structure, with no atom moved, parallel spins lie 8.2 meV per Cr or U atom above it. The list leaves out the state without moments, which lies at +1919.", "The electrons with a U may settle in several states, and this is the lowest that a search found in this cell."]}}